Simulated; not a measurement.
{"formula": "Nb4CoNi", "space_group": "P4/mcc", "property": "relaxed structure and formation energy", "method": {"name": "r²SCAN", "program": "dft", "known_error": "On alloys and other crystals with few anions or none in our tests, it missed measured formation enthalpies by 0.05 eV per atom and volumes by 1.5% on average. Its competing phases and elements may have used any of our builds. Put on one zero, their energies agreed within 0.13 meV per atom in nine of ten, but about one magnetic run in fifty ended in another state."}, "notes": ["A learned potential took the relaxation's first steps, and DFT finished it. No distortion of lower symmetry was looked for, except any that an order of spins or orbitals brings, so the crystal may be unstable against one.", "The hull is built from a list of measured and predicted phases of these elements, in the same method. Most of those were relaxed by a learned potential and then loosely by DFT, which in a few left the potential's cell as it was.", "In our tests the cohesive energies of 22 transition metals missed by 0.4 eV per atom on average, and a compound carries its elements' errors in proportion.", "The states at the Fermi level are averaged over about 0.1 eV.", "The formation energy is relative to bcc Nb, ferromagnetic fcc Co (lower in r²SCAN than its usual form) and ferromagnetic fcc Ni.", "r²SCAN puts the magnetic metals Cr, Fe and Co too low in energy beside many of their compounds, so one that has been made can seem unstable, most of all where that element is among its competing phases. In our tests, the formation energies of CoSb, Co₂P, Zr₂Co, HfCo₂, FeGe, FeSi and Cr₃Si lay about 0.1 to 0.2 eV per atom above measured ones, but those of Pt's alloys with Cr or Fe (CrPt₃, FePt, FePt₃ and Fe₃Pt) lay about as far below."], "values": {"formation_energy_eV_per_atom": -0.132, "energy_above_hull_meV_per_atom": 0, "cohesive_energy_eV_per_atom": 5.98, "band_gap_eV": 0.0, "states_at_fermi_level_per_eV_per_atom": 1.03, "unenhanced_sommerfeld_coefficient_mJ_per_K2_per_mol_of_atoms": 2.44, "density_g_per_cm3": 8.73, "volume_Å3_per_atom": 15.5, "magnetic_order": "none", "dimensions_of_bonding": 3, "is_polar": false, "nearest_neighbours_Å": {"Co–Co": 2.46, "Ni–Ni": 2.46, "Nb–Co": 2.6}, "neighbours": {"Nb": "2 Co at 2.60 Å, 2 Ni at 2.64 Å and 11 Nb at 2.77 to 3.30 Å", "Co": "2 Co at 2.46 Å and 8 Nb at 2.60 Å", "Ni": "2 Ni at 2.46 Å and 8 Nb at 2.64 Å"}, "lowest_mixture_of_other_formulas": [{"formula": "Nb2Co", "space_group": "I4/mcm", "share_of_atoms": 0.5, "formation_energy_eV_per_atom": -0.094, "structure_is_by_analogy": true}, {"formula": "Nb2Ni", "space_group": "I4/mcm", "share_of_atoms": 0.5, "formation_energy_eV_per_atom": -0.169, "structure_is_by_analogy": true}], "energy_above_that_mixture_meV_per_atom": -1}, "structure": {"cell": {"a": 6.145, "c": 4.926}, "sites": [["Nb", "8m", 0.1564, 0.3379, 0], ["Co", "2a", 0, 0, 0.25], ["Ni", "2c", 0.5, 0.5, 0.25]], "relaxed_in": "r²SCAN", "before_relaxation": {"source": "a calculated one from the Alexandria database", "space_group": "P4/mcc", "cell": {"a": 6.201, "c": 4.937}, "sites": [["Nb", "8m", 0.1557, 0.3386, 0], ["Co", "2a", 0, 0, 0.25], ["Ni", "2c", 0.5, 0.5, 0.25]]}}, "notes_on_the_results": {"notes": ["Another structure of this formula, one built by analogy with a form of Ta₄CoNi, in space group I422, lies 3 meV per atom below the crystal, which counts as a tie, and has nearly the same volume.", "No lower state came from starting with parallel or opposed spins."]}, "run_times": {"relaxation_and_ground_state": ["The learned potential PET-OMat, first guess at the structure, which DFT may not use (12 atoms): 9 s on 4 vCPUs (Intel Xeon).", "r²SCAN single point, 8 runs (12 atoms): from 10 s (160 k-points, light settings) to 36 s (160 k-points, spin-polarised, light settings) on 4 vCPUs, summing to 2.5 min.", "r²SCAN single point, 4 runs (24 atoms, spin-polarised, light settings): from 16 s (80 k-points) to 22 s (100 k-points) on 16 vCPUs, summing to 80 s.", "r²SCAN relaxation (12 atoms, 200 k-points, 5 steps): 10 s on 16 vCPUs (AMD EPYC).", "r²SCAN single point with band energies (12 atoms, 250 k-points, bands at 138 k-points): 12 s on 16 vCPUs (AMD EPYC).", "Together these used 38 vCPU-minutes."]}}